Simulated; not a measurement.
{"formula": "CeMoO4Cl", "space_group": "Pc", "property": "a calculation that gave no result", "of": "relaxed structure and ground state", "method": {"name": "r²SCAN", "program": "VASP 6.6.1", "in_general": "The crystal is relaxed with density functional theory in VASP, a plane-wave PAW code, using r²SCAN, a meta-GGA functional, with spin. DFT starts from a learned potential's guess (PET-MAD or PET-OMat) where that lies near the starting structure, and from the starting structure too where the guess goes far. A few collinear magnetic orders are tried wherever a moment survives, and the relaxation keeps the starting symmetry unless such an order lowers it. All this is at 0 K, for perfectly ordered crystals, without zero-point energy, spin–orbit coupling, a Hubbard U or long-range dispersion forces. VASP gives the energies, forces and stresses, and our own optimiser moves the atoms and the cell, with the stress corrected for the finite cutoff."}, "notes": ["Its times may leave out other runs that it had begun."], "structure": {"relaxed_in": null, "starting_structure": "a measured one from the Crystallography Open Database", "before_relaxation": {"space_group": "Pc", "cell": {"a": 9.551, "b": 5.793, "c": 7.95, "beta": 90.01}, "sites": [["Ce", "2a", 0, 0.0497, 0], ["Ce", "2a", 0.414, 0.4504, 0.2494], ["Mo", "2a", 0.5642, 0.002, 0.0349], ["Mo", "2a", 0.8492, 0.4941, 0.7833], ["O", "2a", 0.4694, 0.2714, 0.5238], ["O", "2a", 0.4751, 0.2634, 0.9682], ["O", "2a", 0.5465, 0.0702, 0.2514], ["O", "2a", 0.6711, 0.4984, 0.2404], ["O", "2a", 0.7446, 0.0269, 0.5009], ["O", "2a", 0.8568, 0.4391, 0.0015], ["O", "2a", 0.9351, 0.2304, 0.2746], ["O", "2a", 0.9403, 0.239, 0.7199], ["Cl", "2a", 0.1822, 0.4896, 0.9986], ["Cl", "2a", 0.2301, 0.0092, 0.2474]]}}, "notes_on_the_results": {"notes": ["The electrons settled in another state when the bands were calculated."]}, "run_times": {"this_calculation": ["The learned potential PET-MAD, first guess at the structure, which DFT may not use (28 atoms): 16 s on 4 vCPUs (AMD EPYC).", "VASP, r²SCAN single point, 3 runs (28 atoms, light settings): from 3.2 h to 4.4 h (both of those: 12 k-points, spin-polarised) on 4 vCPUs (AMD EPYC), summing to 12 h.", "VASP, r²SCAN single point, 8 runs (spin-polarised): from 20 min (28 atoms, 24 k-points, light settings) to 4.7 h (56 atoms, 12 k-points, light settings) on 16 vCPUs (AMD EPYC), summing to 14 h.", "The learned potential PET-OMat, finite-difference Hessian to precondition DFT's relaxation, 3 runs (28 atoms): 13 to 17 s each on 4 vCPUs (AMD EPYC), summing to 46 s.", "VASP, r²SCAN relaxation, 2 runs (28 atoms, 48 k-points, spin-polarised): 2.1 h (8 steps) and 4.7 h (10 steps) on 32 vCPUs (AMD EPYC).", "VASP, r²SCAN relaxation (28 atoms, 12 k-points, spin-polarised, 6 steps): 1.7 h on 16 vCPUs (Intel Xeon).", "VASP, r²SCAN single point, unfinished, 3 runs (spin-polarised): from 6.0 h (28 atoms, 64 k-points) to 6.0 h (56 atoms, 12 k-points, light settings) on 16 vCPUs (AMD EPYC), summing to 18 h.", "VASP, r²SCAN single point with band energies, 3 runs (28 atoms, 48 k-points, spin-polarised): from 1.7 h (bands at 141 k-points) to 4.3 h (bands at 138 k-points) on 16 vCPUs (AMD EPYC), summing to 8.0 h.", "Together these used 929 vCPU-hours."]}}